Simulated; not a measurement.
{"material": "amorphous SiO₂/largely crystalline HfO₂ with an oxide layer of U, at 10.9×10¹⁴ cations/cm²", "family": "thinner and thicker dipole layers between amorphous silica and largely crystalline hafnia", "design": {"dopant": "U", "codopant": null, "share": 50, "cations": 12}, "added_cations_1e14_per_cm2": {"U": 10.88}, "method": "Learned potentials made this structure. NEP89 quenched the two films, and PET-MAD relaxed them, and then, with every mass set to 25 u, melted the middle of the stack at 5000 K, held it at 3200 K for 4.5 ps, cooled it to 1400 K in 9 ps and then to 100 K, and relaxed it. r²SCAN at 500 eV (PAW, Γ point, dipole correction) then relaxed it for up to 12 steps, towards 0.12 eV/Å. Atoms tagged 0 stayed where the potentials put them, and those tagged 2 moved as one body. The undoped stacks' and crystalline oxides' values were calculated beforehand in the DFT code, with the same PAW files. A threshold shift is the vacuum step of a blank, which is the same stack with a layer of HfO₂, less this stack's. The blank's layer has as many cations as this one. What HSE06 adds to the blank is taken from a blank with eight. No cell was tested for whether bonds still join the silica to the hafnia.", "check_against_measurements": "At this dose the method failed its check. With La, Al and Y, mean shifts from the blank were 0.37 V off, where predicting no shift gives 0.29, though the three came out in the measured order. From the stack with no layer, which wasn't the check's zero, they were 0.20 V off. The measured values were interpolated or scaled from other doses, and the other elements and quantities are unchecked at this one. No measured shift was compared for U.", "limits": "There is no silicon channel, gate metal or fixed charge, and the layer was put at the interface by hand. The potentials have no explicit long-range electrostatics. PET-MAD's energies favour large dipoles more than r²SCAN's do, so it probably exaggerates differences between layers. The slab's free faces can set its gap. The melt's height is fixed by an assumed volume for each oxide, which the added thickness mostly repeats.", "note": "This is one small glass. Its step scatters from glass to glass by 0.6 to 1.2 V, depending on the layer, so only the mean of many is a prediction. A state's shares are as the DFT code divides it among the atoms, and another division would give other shares.", "zero_of_the_shifts": "The blank only adds HfO₂ to HfO₂, which should shift nothing, yet its vacuum step lies 0.41 ± 0.05 V from that of the stack with no layer, for an unknown cause. So the zero of these shifts is unsure by about that much, and those from the blank were mostly more negative than the measured ones. This layer's mean shift is negative from the blank and positive from the stack with no layer, so the calculation doesn't show which way it moves a threshold.", "threshold_shift_of_all_cells_V": {"mean": -0.301, "standard_error": 0.068, "cells": 117, "mean_from_the_stack_with_no_layer": 0.096}, "r2SCAN": {"vacuum_step_hafnia_less_silica_eV": -1.604, "slab_gap_eV": 0.639, "highest_filled_state_shares": {"O": 0.77, "Si": 0.02, "Hf": 0.0, "U": 0.22}, "lowest_empty_state_shares": {"O": 0.11, "Si": 0.0, "Hf": 0.0, "U": 0.89}, "threshold_shift_V": 0.547, "largest_force_left_eV_per_angstrom": 1.089, "dopants": {"U": {"effective_coordination_number": 4.18, "oxygen_bond_angstrom": 2.001, "share_of_its_oxygens_on_Si": 0.21, "share_of_its_oxygens_on_Hf": 0.38}}, "Si_O_Si_bridges": 42, "oxygens_on_one_Si": 12, "O_O_bonds": 0}, "structure_from_the_learned_potentials": {"cell_angstrom": [10.5, 10.5, 32.0], "elements": "O Si O O Si O O O Si O O O Si Si O O Si O O Si Si Si O O O O O O O Si Si O O Si O Si Si O Si O O O O O O O Si O O Si O Si O Si O Si O O O Si O O O Si O O Si Si O O O O O O Hf O O Hf O Hf O Hf O O Hf O O O O O O Hf O O Hf Hf O O Hf O Hf O O O O O O Hf Hf Hf O Hf O Hf Hf O Hf O O O O Hf O O O Hf Hf O O Hf O O O Hf O O Hf O O O Hf O O O O O O O U O O O U O O O O O O O O U O U O O O O U U O O O O U O O U O O O U U O O O U O O O O U", "tags": "111010011110011110000000011011011100110100001000111110100110100100001011222122221211212122112121111122112111112221121122112212211222121112221221111111111111111111111111111111111111111111111111", "positions_angstrom": [[2.869, 2.28, 14.312], [8.965, 9.176, 12.138], [5.918, 6.083, 8.936], [5.727, 4.44, 7.114], [2.315, 1.257, 13.165], [9.86, 3.636, 5.714], [4.069, 10.345, 7.453], [9.309, 9.172, 10.503], [0.146, 2.381, 11.433], [7.012, 3.868, 9.525], [1.096, 0.903, 20.857], [3.89, 1.062, 5.11], [5.192, 7.603, 5.898], [4.656, 2.106, 11.306], [0.977, 6.257, 10.251], [3.21, 5.813, 8.972], [1.807, 6.67, 8.955], [2.062, 2.992, 5.463], [9.553, 6.292, 5.872], [6.739, 4.906, 8.272], [4.602, 10.347, 5.908], [10.162, 10.208, 6.34], [0.714, 2.523, 7.65], [4.682, 3.587, 5.026], [3.867, 2.398, 7.369], [1.917, 4.176, 16.564], [2.199, 10.239, 13.751], [0.279, 1.008, 5.543], [8.953, 2.417, 8.836], [8.446, 8.585, 9.224], [3.622, 2.554, 5.749], [4.668, 7.962, 9.846], [4.329, 3.557, 11.908], [0.819, 6.11, 13.873], [6.201, 0.14, 6.075], [4.479, 6.776, 8.742], [1.002, 9.17, 14.113], [0.515, 1.519, 10.108], [4.22, 1.172, 8.395], [3.083, 0.432, 9.418], [7.399, 4.626, 5.138], [4.439, 8.884, 5.2], [8.222, 4.952, 7.585], [5.248, 6.187, 5.104], [4.966, 1.915, 9.669], [1.017, 6.368, 7.58], [5.783, 4.693, 5.522], [9.318, 7.638, 8.208], [10.404, 5.91, 12.538], [0.109, 5.225, 11.089], [10.28, 5.764, 15.087], [6.502, 0.138, 12.669], [9.018, 2.66, 11.386], [8.778, 4.847, 6.039], [5.994, 1.489, 11.97], [7.301, 9.563, 6.578], [8.658, 9.953, 5.799], [9.283, 4.887, 10.214], [0.89, 3.821, 11.304], [10.303, 7.266, 6.964], [6.177, 0.165, 14.256], [10.142, 0.188, 7.894], [4.367, 7.405, 7.269], [8.502, 3.456, 10.02], [7.586, 9.566, 8.18], [0.325, 8.695, 6.31], [10.347, 1.604, 8.662], [0.586, 2.57, 6.035], [8.024, 7.923, 12.612], [6.732, 8.081, 6.175], [6.636, 5.62, 11.6], [2.142, 8.22, 9.012], [8.662, 9.526, 24.959], [5.162, 6.803, 25.159], [1.663, 8.277, 26.544], [0.871, 1.825, 16.466], [3.404, 1.881, 26.968], [10.409, 0.44, 25.438], [5.155, 4.273, 24.962], [10.409, 5.689, 25.445], [4.245, 5.648, 16.084], [5.164, 8.276, 26.549], [7.698, 8.131, 19.795], [2.306, 0.037, 17.937], [6.91, 0.439, 25.446], [2.676, 4.607, 21.027], [6.908, 1.878, 26.973], [4.763, 2.753, 21.738], [10.412, 9.572, 26.912], [1.66, 6.802, 25.156], [10.069, 8.8, 18.644], [8.699, 4.388, 22.463], [1.659, 1.553, 25.152], [6.875, 0.363, 23.277], [8.656, 3.025, 26.549], [1.686, 0.827, 22.684], [3.474, 0.057, 23.269], [6.486, 7.317, 16.78], [1.314, 8.865, 17.473], [3.519, 5.313, 23.332], [1.656, 3.024, 26.546], [6.915, 9.572, 26.922], [5.182, 5.388, 21.094], [9.727, 8.31, 21.655], [3.412, 7.133, 26.968], [4.025, 3.368, 17.914], [5.857, 10.206, 18.549], [5.312, 4.35, 22.897], [10.472, 2.3, 20.044], [8.328, 10.032, 18.801], [10.408, 1.878, 26.969], [3.41, 5.689, 25.443], [8.661, 6.803, 25.158], [9.54, 7.27, 19.979], [1.553, 4.492, 22.806], [8.659, 1.556, 25.156], [6.565, 7.042, 21.171], [8.148, 0.192, 20.955], [3.414, 9.575, 26.92], [10.413, 7.13, 26.973], [3.316, 5.806, 18.87], [8.703, 9.659, 22.647], [5.167, 9.523, 24.963], [5.16, 1.552, 25.159], [6.89, 5.638, 23.159], [8.663, 8.276, 26.546], [6.909, 5.688, 25.447], [7.081, 3.115, 22.828], [10.495, 3.551, 21.756], [3.409, 0.439, 25.442], [6.9, 4.321, 26.923], [1.666, 9.524, 24.959], [7.79, 4.881, 16.197], [5.156, 3.027, 26.548], [5.37, 0.025, 21.12], [10.31, 0.335, 23.313], [6.793, 1.686, 21.404], [8.65, 4.275, 24.965], [6.914, 7.129, 26.974], [1.656, 4.274, 24.962], [5.247, 9.574, 22.864], [10.402, 4.321, 26.919], [3.405, 4.324, 26.92], [10.271, 5.405, 23.365], [7.321, 7.8, 10.052], [3.253, 7.925, 11.923], [4.898, 6.118, 13.41], [3.462, 8.333, 17.56], [7.866, 4.159, 18.69], [3.415, 1.152, 11.928], [1.584, 3.215, 19.092], [5.116, 7.587, 19.563], [6.827, 1.456, 15.793], [8.96, 6.086, 18.198], [8.275, 5.742, 20.894], [9.031, 8.212, 15.836], [7.206, 2.683, 17.376], [8.412, 2.997, 20.672], [8.242, 2.022, 14.818], [10.194, 9.346, 13.182], [4.392, 1.194, 16.491], [2.624, 1.735, 16.616], [3.655, 1.365, 19.623], [8.503, 6.537, 16.002], [1.206, 6.847, 17.206], [0.743, 6.062, 19.73], [0.807, 1.685, 12.721], [1.412, 7.611, 14.016], [3.21, 6.628, 20.987], [1.232, 5.041, 18.07], [9.513, 1.025, 18.883], [6.167, 2.574, 19.668], [8.065, 0.013, 12.349], [7.04, 8.391, 22.56], [3.012, 9.29, 10.68], [2.162, 5.154, 13.778], [1.766, 6.814, 22.13], [4.813, 6.672, 17.585], [4.643, 7.78, 22.086], [2.804, 8.898, 20.227], [0.862, 9.473, 15.714], [4.092, 4.432, 13.941], [4.211, 9.807, 19.29], [6.19, 5.097, 18.671], [1.335, 9.805, 11.178], [7.752, 10.496, 16.944], [6.145, 7.328, 11.688], [2.215, 2.646, 22.88], [5.47, 3.355, 14.668], [5.704, 9.313, 12.036], [9.698, 3.64, 18.439], [4.188, 3.281, 19.788]]}, "structure_after_r2SCAN": {"cell_angstrom": [10.5, 10.5, 32.0], "elements": "O Si O O Si O O O Si O O O Si Si O O Si O O Si Si Si O O O O O O O Si Si O O Si O Si Si O Si O O O O O O O Si O O Si O Si O Si O Si O O O Si O O O Si O O Si Si O O O O O O Hf O O Hf O Hf O Hf O O Hf O O O O O O Hf O O Hf Hf O O Hf O Hf O O O O O O Hf Hf Hf O Hf O Hf Hf O Hf O O O O Hf O O O Hf Hf O O Hf O O O Hf O O Hf O O O Hf O O O O O O O U O O O U O O O O O O O O U O U O O O O U U O O O O U O O U O O O U U O O O U O O O O U", "tags": "111010011110011110000000011011011100110100001000111110100110100100001011222122221211212122112121111122112111112221121122112212211222121112221221111111111111111111111111111111111111111111111111", "positions_angstrom": [[2.907, 2.456, 14.093], [8.935, 9.261, 12.089], [5.9, 6.057, 8.978], [5.727, 4.44, 7.114], [2.321, 1.33, 13.04], [9.86, 3.636, 5.714], [4.069, 10.345, 7.453], [9.343, 9.155, 10.481], [0.111, 2.432, 11.398], [6.98, 3.858, 9.522], [1.135, 1.343, 20.267], [3.89, 1.062, 5.11], [5.192, 7.603, 5.898], [4.688, 2.16, 11.2], [0.915, 6.324, 10.272], [3.181, 5.878, 9.033], [1.769, 6.727, 8.979], [2.062, 2.992, 5.463], [9.553, 6.292, 5.872], [6.739, 4.906, 8.272], [4.602, 10.347, 5.908], [10.162, 10.208, 6.34], [0.714, 2.523, 7.65], [4.682, 3.587, 5.026], [3.867, 2.398, 7.369], [2.045, 4.411, 15.945], [2.207, 10.441, 13.868], [0.279, 1.008, 5.543], [8.953, 2.433, 8.828], [8.477, 8.607, 9.195], [3.622, 2.554, 5.749], [4.724, 8.015, 9.762], [4.284, 3.646, 11.679], [0.843, 6.287, 13.732], [6.201, 0.14, 6.075], [4.479, 6.776, 8.742], [0.986, 9.318, 13.982], [0.484, 1.511, 10.122], [4.22, 1.172, 8.395], [2.991, 0.604, 9.36], [7.399, 4.626, 5.138], [4.439, 8.884, 5.2], [8.222, 4.952, 7.585], [5.248, 6.187, 5.104], [5.096, 1.809, 9.626], [1.017, 6.368, 7.58], [5.783, 4.693, 5.522], [9.318, 7.638, 8.208], [10.248, 5.961, 12.553], [0.026, 5.286, 11.076], [10.516, 6.048, 15.157], [6.496, 0.227, 12.483], [8.992, 2.707, 11.371], [8.778, 4.847, 6.039], [6.022, 1.68, 11.969], [7.301, 9.563, 6.578], [8.658, 9.953, 5.799], [9.212, 4.935, 10.196], [0.825, 3.888, 11.264], [10.303, 7.266, 6.964], [6.157, 0.15, 14.072], [10.142, 0.188, 7.894], [4.367, 7.405, 7.269], [8.48, 3.476, 9.996], [7.586, 9.566, 8.18], [0.325, 8.695, 6.31], [10.347, 1.604, 8.662], [0.586, 2.57, 6.035], [7.967, 8.049, 12.682], [6.732, 8.081, 6.175], [6.785, 5.765, 11.628], [2.093, 8.282, 9.065], [8.4, 9.912, 24.348], [4.9, 7.189, 24.547], [1.401, 8.663, 25.933], [0.884, 2.02, 16.084], [3.142, 2.268, 26.357], [10.147, 0.827, 24.827], [4.893, 4.66, 24.35], [10.147, 6.076, 24.834], [4.313, 5.825, 15.584], [4.902, 8.662, 25.938], [7.598, 8.393, 19.305], [2.206, 0.204, 17.529], [6.648, 0.825, 24.834], [2.443, 4.929, 20.406], [6.646, 2.265, 26.362], [4.559, 3.12, 21.042], [10.15, 9.958, 26.3], [1.398, 7.189, 24.545], [9.936, 9.039, 18.257], [8.51, 4.667, 21.888], [1.397, 1.939, 24.541], [6.606, 0.744, 22.659], [8.394, 3.412, 25.938], [1.485, 1.298, 22.141], [3.222, 0.434, 22.678], [6.309, 7.625, 16.081], [1.236, 8.99, 17.347], [3.282, 5.738, 22.699], [1.395, 3.411, 25.934], [6.653, 9.959, 26.31], [4.978, 5.742, 20.507], [9.519, 8.639, 21.195], [3.15, 7.519, 26.357], [4.111, 3.633, 17.201], [6.066, 10.522, 18.279], [5.054, 4.686, 22.29], [10.463, 2.694, 19.421], [8.256, 10.345, 18.361], [10.147, 2.264, 26.358], [3.148, 6.076, 24.832], [8.399, 7.189, 24.546], [9.402, 7.545, 19.569], [1.353, 4.87, 22.22], [8.397, 1.942, 24.545], [6.389, 7.359, 20.651], [7.912, 0.521, 20.413], [3.152, 9.961, 26.308], [10.151, 7.516, 26.361], [3.337, 5.878, 18.315], [8.474, 10.023, 22.115], [4.905, 9.91, 24.352], [4.898, 1.938, 24.548], [6.622, 5.997, 22.539], [8.401, 8.663, 25.935], [6.647, 6.074, 24.835], [6.83, 3.466, 22.224], [10.351, 3.833, 21.195], [3.147, 0.825, 24.831], [6.638, 4.707, 26.312], [1.404, 9.91, 24.347], [7.625, 5.206, 15.409], [4.894, 3.413, 25.936], [5.024, 0.414, 20.526], [10.061, 0.758, 22.684], [6.596, 2.055, 20.79], [8.389, 4.662, 24.354], [6.652, 7.515, 26.362], [1.395, 4.66, 24.351], [4.988, 9.936, 22.274], [10.14, 4.707, 26.308], [3.143, 4.71, 26.308], [10.029, 5.75, 22.739], [7.362, 7.797, 10.031], [3.479, 8.087, 11.902], [4.824, 6.135, 13.101], [4.06, 9.059, 16.874], [7.781, 4.519, 18.116], [3.461, 1.208, 11.857], [1.617, 3.539, 18.358], [5.035, 7.904, 18.949], [6.668, 1.648, 15.423], [8.693, 6.428, 17.543], [8.116, 6.028, 20.337], [8.862, 8.52, 15.518], [7.408, 3.051, 16.875], [8.264, 3.337, 20.108], [7.953, 2.202, 14.296], [10.137, 9.518, 13.126], [4.417, 1.25, 16.24], [2.628, 1.954, 16.364], [3.606, 1.749, 18.797], [8.29, 6.871, 15.341], [2.011, 7.221, 16.674], [0.611, 6.5, 18.806], [0.807, 1.76, 12.676], [1.432, 7.783, 13.724], [2.997, 6.916, 20.321], [1.141, 5.398, 17.218], [9.485, 1.334, 18.44], [6.067, 2.987, 19.04], [8.052, 0.118, 12.141], [6.771, 8.76, 22.001], [3.115, 9.406, 10.612], [2.123, 5.308, 13.454], [1.43, 7.079, 21.344], [4.704, 6.984, 17.018], [4.348, 8.223, 21.385], [2.52, 8.766, 19.152], [0.702, 9.469, 15.57], [4.001, 4.496, 13.67], [4.234, 10.148, 18.641], [6.03, 5.43, 18.048], [1.527, 9.823, 11.424], [7.759, 10.828, 16.486], [6.094, 7.414, 11.569], [2.148, 3.079, 22.353], [5.422, 3.44, 14.406], [5.693, 9.502, 11.74], [9.706, 4.085, 17.922], [4.091, 3.702, 19.094]]}, "run_times": ["melt and quench of 2 cells with the learned potential PET-MAD, 64 runs (192 atoms): 3,184 to 7,906 s each on 4 vCPUs (AMD EPYC, Intel Xeon).", "r²SCAN relaxation, 128 runs (192 atoms): 1,016 to 10,690 s each on 16 vCPUs (AMD EPYC, Intel Xeon).", "HSE06 single point, 4 runs (192 atoms): 844 to 1,442 s each on 16 vCPUs (AMD EPYC)."]}